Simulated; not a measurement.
{"formula": "Sn4TeSe3", "space_group": "Pm", "property": "Mössbauer parameters", "of": {"nucleus": "119Sn"}, "method": {"name": "r²SCAN+rVV10", "program": "dft", "known_error": "In our tests its isomer shifts missed 27 measured ones by 0.12 mm/s on average, and its splittings were typically a quarter off, and too large for tin(II)."}, "notes": ["The parameters are for atoms at rest. Velocities are for the γ ray of 23.87 keV. The splitting has the sign of eQVzz, for the excited level's tabulated quadrupole moment Q of −132 mb (Stone, IAEA, INDC(NDS)-0833, 2021). A site's number counts its element's sites in the structure's order.", "The isomer shift is against CaSnO₃ or SnO₂, from the density at the nucleus by a straight line that is fitted to the measured shifts of 27 sites. How well it ranks similar crystals hasn't been tested.", "Spin–orbit coupling is left out, which can move the gradients at and beside Sn and Te. In our tests it moved some heavy elements' by next to nothing, and Bi's in Bi₂Se₃ by over half.", "The remaining notes are on the crystal's structure and ground state.", "Without spin–orbit coupling, a narrow gap in r²SCAN+rVV10 of a compound of Sb, Te, Hg or Tl can be too wide as well as too narrow."], "structure": {"cell": {"a": 4.674, "b": 4.191, "c": 11.659, "beta": 90.09}, "sites": [["Sn", "1a", 0, 0, 0], ["Sn", "1a", 0.2414, 0, 0.518], ["Sn", "1b", 0.4394, 0.5, 0.271], ["Sn", "1b", 0.7477, 0.5, 0.7769], ["Te", "1a", 0.8777, 0, 0.2507], ["Se", "1a", 0.3613, 0, 0.7504], ["Se", "1b", 0.3802, 0.5, 0.0362], ["Se", "1b", 0.8557, 0.5, 0.5462]], "relaxed_in": "r²SCAN+rVV10", "starting_structure": "a calculated one from the Materials Project"}, "values": {"sites": {"Sn1": {"isomer_shift_mm_per_s": 3.29, "quadrupole_splitting_mm_per_s": 0.9, "Vzz_1e21_V_per_m2": -10.7, "asymmetry": 0.35, "Vzz_axis": "at 60° to its shortest bond (to Se)"}, "Sn2": {"isomer_shift_mm_per_s": 3.3, "quadrupole_splitting_mm_per_s": 0.89, "Vzz_1e21_V_per_m2": -10.6, "asymmetry": 0.23, "Vzz_axis": "at 46° to its shortest bond (to Se)"}, "Sn3": {"isomer_shift_mm_per_s": 3.22, "quadrupole_splitting_mm_per_s": 0.73, "Vzz_1e21_V_per_m2": -8.31, "asymmetry": 0.62, "Vzz_axis": "at 49° to its shortest bond (to Se)"}, "Sn4": {"isomer_shift_mm_per_s": 3.25, "quadrupole_splitting_mm_per_s": 1.05, "Vzz_1e21_V_per_m2": -12.6, "asymmetry": 0.2, "Vzz_axis": "at 40° to its shortest bond (to Se)"}}, "mean_isomer_shift_mm_per_s": 3.27}, "ground_state": {"method": "r²SCAN+rVV10", "program": "dft", "energy_above_hull_meV_per_atom": 14, "magnetic_order": "none"}, "notes_on_the_results": {"notes": ["By Löwdin's projections, Sn1's valence shell holds 1.80 s and 1.90 p electrons, of which the p orbital along the axis of Vzz holds 0.73 electrons, and the two across it 0.58 each on average; Sn2's valence shell holds 1.81 s and 1.85 p electrons, of which the p orbital along the axis of Vzz holds 0.71 electrons, and the two across it 0.57 each on average; Sn4's valence shell holds 1.78 s and 1.86 p electrons, of which the p orbital along the axis of Vzz holds 0.73 electrons, and the two across it 0.57 each on average. These counts move charge from anions to cations, so they compare only between sites with like neighbours, and to about 0.03 electron. In our tests an imbalance of under 0.2 electron followed the gradient poorly. In a few test crystals an s electron was worth about +3.6 mm/s of shift, and a p electron −0.4."]}, "run_times": {"this_property": ["r²SCAN+rVV10 single point with electric field gradients (8 atoms, 160 k-points): 34 s on 4 vCPUs (AMD EPYC).", "r²SCAN+rVV10 single point (8 atoms, 160 k-points): 46 s on 4 vCPUs (AMD EPYC).", "Together these used 5.3 vCPU-minutes."]}}